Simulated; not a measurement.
{"material": "amorphous Sn₅₀Ge₃₀W₂₀ oxide", "nominal_atomic_percent": {"Ge": 9.38, "O": 68.75, "Sn": 15.62, "W": 6.25}, "how_its_cells_were_made": "The learned potential PET-MAD-S 1.6 cooled 6 melts of about 100 atoms (starting temperature 3600 to 4100 K) at 80 to 90 K/ps, with its pressure corrected to DFT's, to 45% of their starting temperature, and then to 300 K in a few ps. VASP, in r²SCAN+rVV10 without spin, then relaxed each glass's atoms and volume at 0 K. Springs kept the hot anions from pairing. So fast a quench leaves more disorder than a real glass has, and the composition may really crystallise or unmix.", "cell": "Number 5 of 6. One cell's values scatter about the glass's.", "atoms_in_the_cell": {"Ge": 9, "O": 68, "Sn": 16, "W": 6}, "structure": {"method": "A learned potential's quench, last relaxed in r²SCAN+rVV10 by our DFT code.", "cubic_cell_side_angstrom": 11.191, "positions_angstrom": {"Ge": [[5.98, 0.46, 0.35], [9.43, 4.96, 5.25], [3.88, 9.43, 0.19], [4.65, 5.86, 7.16], [1.73, 9.82, 9.16], [5.37, 7.36, 3.47], [7.27, 8.96, 9.57], [3.47, 10.45, 6.67], [8.87, 2.23, 2.9]], "O": [[6.49, 1.69, 10.42], [3.4, 9.68, 1.84], [0.83, 11.17, 8.58], [8.41, 2.96, 9.07], [1.2, 6.25, 4.83], [2.36, 10.22, 10.78], [6.76, 7.4, 10.6], [8.01, 4.01, 4.98], [1.87, 2.4, 4.18], [8.34, 9.25, 11.03], [7.75, 9.92, 6.18], [10.74, 3.73, 5.06], [7.42, 10.73, 9.04], [10.27, 3.9, 11.08], [2.91, 4.88, 3.54], [1.89, 3.55, 6.73], [5.9, 7.94, 1.88], [0.57, 5.26, 9.06], [7.4, 11.19, 1.24], [9.66, 0.97, 1.92], [9.58, 6.43, 4.37], [10.73, 6.46, 0.09], [10.81, 2.59, 7.89], [3.12, 1.0, 6.61], [5.17, 10.3, 6.27], [2.36, 2.63, 9.19], [2.92, 5.56, 10.2], [0.97, 8.35, 3.34], [0.59, 0.96, 5.92], [4.93, 7.23, 6.15], [3.73, 7.73, 3.8], [5.38, 4.78, 0.53], [3.0, 3.39, 1.11], [2.28, 10.1, 5.41], [8.65, 6.08, 1.56], [9.2, 0.61, 10.42], [7.19, 2.45, 2.59], [4.85, 3.26, 3.21], [10.89, 10.09, 0.78], [5.97, 2.07, 5.11], [7.78, 6.98, 6.71], [3.57, 6.14, 1.55], [3.84, 7.94, 10.51], [3.19, 9.62, 8.16], [9.66, 3.73, 2.49], [9.13, 1.41, 4.43], [5.0, 4.42, 6.26], [0.53, 5.4, 2.23], [4.81, 1.03, 1.45], [5.38, 10.18, 10.79], [1.21, 11.16, 3.07], [8.5, 1.19, 7.05], [8.71, 9.15, 2.28], [5.42, 5.6, 8.71], [9.59, 5.08, 7.02], [5.78, 5.64, 3.43], [0.89, 8.31, 9.29], [9.06, 5.89, 9.24], [1.65, 7.73, 1.03], [6.82, 11.07, 4.04], [8.77, 8.48, 8.66], [10.7, 7.52, 6.89], [2.93, 5.95, 7.41], [5.99, 8.58, 8.45], [3.81, 0.57, 3.97], [6.15, 1.53, 7.8], [10.01, 9.42, 4.79], [6.66, 8.21, 4.45]], "Sn": [[6.32, 8.52, 6.51], [6.77, 0.53, 6.06], [2.33, 4.47, 8.55], [10.06, 4.13, 9.04], [6.06, 4.09, 4.67], [4.94, 6.31, 10.48], [7.72, 7.78, 1.16], [11.01, 7.75, 4.89], [10.08, 1.97, 6.06], [2.19, 6.74, 2.93], [1.52, 1.64, 7.71], [1.6, 4.26, 4.92], [8.18, 9.58, 4.15], [1.38, 9.6, 1.75], [1.34, 6.8, 10.47], [5.61, 1.31, 3.23]], "W": [[7.53, 1.37, 8.92], [9.21, 6.97, 7.78], [4.13, 4.4, 1.87], [2.11, 0.62, 4.47], [9.22, 10.86, 0.7], [10.22, 5.12, 1.26]]}}, "density": {"method": "The volume that VASP's r²SCAN+rVV10 gave after the learned potential's quench.", "known_error": "It was 4% from the measured density (root mean square) in 45 oxide glasses and dense films.", "g_per_cm3": 5.62}, "thermal_conductivity": {"method": "Calculated by the harmonic theory of Allen and Feldman, in r²SCAN+rVV10 without spin, by our plane-wave PAW DFT code. That relaxed the cell's atoms again at its volume, to 0.003 eV/Å, and found its force constants by perturbation theory, at 500 eV and Γ. They were interpolated to 4×4×4 wavevectors, with the long-ranged forces of the Born charges. A mode's diffusivity sums its couplings to the others by the heat flux, and we gave that sum's delta function a Gaussian's standard deviation of 1.1 meV, which is four spacings of the lower half of the modes. The modes have Bose–Einstein statistics, and the structure is frozen at every temperature. Anharmonicity, the long free paths of sound waves, any electrons' heat and a film's interfaces are left out.", "known_error": "It usually reads low, and it failed its check on films. For about 55 bulk oxide glasses at room temperature, it gave a median 0.8 of the measured value, and 0.65 to 1.1 for eight in ten. About a quarter of those were measured as diffusivities, which we multiplied by our own heat capacities. For 19 oxide and nitride films the median was 0.8 too, but that range was 0.5 to 1.6, and it predicted the changes between one laboratory's films no better than assuming none. In–Zn and In–Ga–Zn oxides read 0.45 to 0.75, and no oxide of Hf or Zr could be checked. Other temperatures are nearly unchecked, and the cold values can be much lower still, as Si₃N₄'s was at 100 K.", "at_300_k_w_per_m_k": 0.556, "along_x_y_and_z_at_300_k_w_per_m_k": [0.506, 0.58, 0.582], "by_temperature_w_per_m_k": {"100 K": 0.323, "150 K": 0.417, "200 K": 0.479, "250 K": 0.523, "300 K": 0.556, "400 K": 0.599, "500 K": 0.624, "600 K": 0.64}}, "dielectric_response": {"method": "Perturbation theory in r²SCAN+rVV10 by our DFT code, on a shifted 2×2×2 mesh, with the ions' part from the harmonic modes at Γ. One soft mode can dominate that part in a cell.", "known_error": "These weren't themselves checked against measurements. In 356 oxide cells both constants were a median 2% above those of a method in VASP, whose static constant erred by about 25% against measured oxides. That one was 1.6 to 1.8 times too high for five of nine films with much La or Zr, and only 0.4 to 0.6 of the four highest measured constants, those of Nb₂O₅, SrTa₂O₆, LaLuO₃ and a bismuth borate.", "electronic_dielectric_constant": 3.64, "static_dielectric_constant": 11.2, "mean_born_charges_e": {"Ge": 3.59, "O": -1.95, "Sn": 4.16, "W": 5.64}}, "run_times": ["r²SCAN+rVV10 relaxation, perturbation theory with a field and Allen–Feldman sums in our DFT code (99 atoms): 603 s on 16 vCPUs (AMD EPYC)."]}